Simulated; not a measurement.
{"formula": "PtGeS4", "space_group": "C2/m", "property": "effective masses", "method": {"name": "r²SCAN+rVV10 without spin–orbit coupling or phonons, as the bare bands' conductivity masses, averaged over each edge's carriers at 300 K", "program": "The DFT code and BoltzTraP2 26.3.1", "known_error": "In our tests against HSE06 with spin–orbit coupling, r²SCAN's mean masses were 8% off for the electrons of 12 semiconductors and 13% off for the holes of nine, which were mostly too light."}, "notes": ["The layers lie in the bc plane.", "A carrier's mass is the harmonic mean over directions.", "The distance to the next band is the least at one k-point, among the states within 0.1 eV of the edge.", "Spin–orbit coupling on its heavy atoms can change the masses markedly.", "Coordinates of k are in the reciprocal axes of the conventional cell.", "The remaining notes are on the crystal's structure and ground state.", "The gap in r²SCAN+rVV10 is typically 20 to 30% too narrow, by our tests."], "caution": "Some of these results are doubtful; see the notes after them.", "structure": {"cell": {"a": 11.443, "b": 3.477, "c": 5.988, "beta": 100.33}, "sites": [["Pt", "2a", 0, 0, 0], ["Ge", "2d", 0, 0.5, 0.5], ["S", "4i", 0.1191, 0, 0.3687], ["S", "4i", 0.3859, 0, 0.1257]], "relaxed_in": "r²SCAN+rVV10", "starting_structure": "a calculated one from the Alexandria database"}, "values": {"electron_mass_mₑ": 0.64, "electron_masses_by_direction_mₑ": {"along b": 0.39, "at 14° from c": 0.65, "at 14° from the normal to the bc plane": 1.7}, "electron_mass_within_layers_mₑ": 0.5, "electron_density_of_states_mass_mₑ": 2.1, "effective_density_of_conduction_states_at_300_K_per_cm3": 7.6e+19, "conduction_bottom_at": "near k = (0.56, 0.22, 0.22)", "distance_to_the_next_conduction_band_eV": 0.96, "hole_mass_mₑ": 0.79, "hole_masses_by_direction_mₑ": {"normal to the bc plane": 0.59, "along b": 0.66, "along c": 1.7}, "hole_mass_within_layers_mₑ": 0.95, "hole_density_of_states_mass_mₑ": 1.7, "effective_density_of_valence_states_at_300_K_per_cm3": 5.6e+19, "valence_top_at": "zone-boundary point k = (1, 0, 0)", "distance_to_the_next_valence_band_eV": 0.17}, "ground_state": {"method": "r²SCAN+rVV10", "program": "dft", "energy_above_hull_meV_per_atom": 12, "magnetic_order": "none"}, "notes_on_the_results": {"notes": ["HSE06 puts the valence top near k = (0, 0.13, 0), so the holes' masses may differ from these."]}, "run_times": {"this_property": ["r²SCAN+rVV10 single point with band energies, 2 runs (6 atoms, 80 k-points): 5 s (bands at 1 k-point) and 11 s (bands at 121 k-points) on 4 vCPUs (AMD EPYC).", "r²SCAN+rVV10 single point with band energies, 4 runs (6 atoms, 80 k-points): from 6 s (bands at 320 k-points) to 9 s (bands at 251 k-points) on 16 vCPUs (AMD EPYC), summing to 30 s.", "BoltzTraP2, band interpolation and Boltzmann transport (6 atoms, 3 bands, 619 irreducible k-points): 7 s on 4 vCPUs (Intel Xeon).", "Together these used 9.5 vCPU-minutes."]}}